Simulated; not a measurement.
{"formula": "Ba4CuAg3", "space_group": "Pmm2", "property": "optical response and colour of a metal", "method": {"name": "r²SCAN", "program": "dft", "known_error": "In our tests on 21 metals, its reflectance near 633 nm missed the measured one by 4 percentage points in the median, but by 19 to 28 in copper, TiN and AuAl₂, and in an earlier test by 38 in VN."}, "notes": ["The spectrum is that of independent particles, without local fields or spin–orbit coupling. The free electrons' damping isn't calculated, but taken as 0.1 eV. The transitions between bands are smeared by 0.1 eV, and their lifetimes, which would smooth peaks and dips, are left out.", "A reflectance is a flat surface's at normal incidence, and the colour is that of its mirror reflection in daylight. They and ε are means over polarisations. The film is free-standing and has that mean ε, and the sunlight is AM1.5G. The sphere is far smaller than the wavelength, and a value for a range is a mean over photon energy.", "r²SCAN puts the filled d bands of Ag too high, so any transitions from them begin too low, in a true metal by some tenths of an eV.", "The lowest plasmon is taken as the first energy at which ε₁ rises through zero with an ε₂ under 2, or under 5 if that zero is sharp. The strongest peak of energy loss can lie far higher."], "values": {"unscreened_plasma_energy_of_free_electrons_eV": 3.52, "least_unscreened_plasma_energy_over_polarisations_eV": 2.68, "polarisation_of_plasmon_and_onset": "along b", "lowest_plasmon_eV": 7.48, "interband_onset_eV": null, "reflectance_percent": {"450 nm": 41, "550 nm": 51, "633 nm": 56, "650 nm": 58}, "permittivity_at_633_nm": {"ε1": -5.4, "ε2": 8.5}, "interband_ε2": {"0.5 eV": 27, "0.75 eV": 28, "1 eV": 25, "1.25 eV": 22, "1.5 eV": 15, "2 eV": 8.1, "3 eV": 6.0, "5 eV": 2.6}, "plasmonic_quality_−ε1/ε2_at_633_nm": 0.63, "colour_CIELAB": {"L*": 77, "a*": 0, "b*": 10, "C*": 10}, "sunlight_absorbed_by_an_opaque_piece_percent": 43, "daylight_through_a_10_nm_film_percent": 48, "width_of_hyperbolic_range_eV": 0.0, "absorption_of_a_small_sphere_in_water_um2_per_um3": {"400 to 700 nm": 37, "700 to 1350 nm": 7.8}, "mean_interband_ε2_from_800_to_2500_nm": 24}, "structure": {"cell": {"a": 4.672, "b": 4.855, "c": 12.524}, "sites": [["Ba", "1a", 0, 0, 0], ["Ba", "1b", 0, 0.5, 0.2812], ["Ba", "1c", 0.5, 0, 0.5096], ["Ba", "1d", 0.5, 0.5, 0.7787], ["Cu", "1a", 0, 0, 0.6986], ["Ag", "1b", 0, 0.5, 0.5861], ["Ag", "1c", 0.5, 0, 0.2072], ["Ag", "1d", 0.5, 0.5, 0.075]], "relaxed_in": "r²SCAN", "starting_structure": "a calculated one from the Alexandria database"}, "ground_state": {"method": "r²SCAN", "program": "dft", "energy_above_hull_meV_per_atom": 29, "magnetic_order": "none"}, "notes_on_the_results": {"notes": ["The free electrons' plasma energy is 3.52 eV (3.5 along a, 4.2 along b and 2.7 along c). The plasmon is given for light polarised along b, where the crystal conducts best. That polarisation's ε₁ first rises through zero at 4.31 eV, but with an ε₂ of 2.6 that is too damped to count as a plasmon. With such a loss a zero counts only if its width is under a fifth of its energy, and this one's width is 2.19 eV. The lowest zero that is sharp, or has little loss, is the plasmon at 7.48 eV. By axis, the lowest plasmons are: 7.40 eV (a zero at 2.75 eV is too damped) along a, 7.48 eV (a zero at 4.31 eV is too damped) along b and 7.48 eV (a zero at 0.61 eV is too damped) along c.", "For light polarised along b, the ε₂ of the transitions between bands is already over 1 at 0.3 eV, the lowest energy that is looked at, so no onset is given. A clear window, in which it stays under 1 just above the plasmon, is looked for only where the plasmon lies under 5 eV.", "At 633 nm, by axis, ε is −5.3 + 7.3i along a, −7.3 + 10i along b and −3.6 + 8.3i along c. Depending on the polarisation, it reflects 57% along a, 62% along b and 50% along c, a contrast of 11 points by the unrounded values.", "Between 0.5 and 5 eV, a small sphere of it in water absorbs with its most prominent peak at 3.92 eV, where its cross-section for each volume is 94 μm² per μm³ and ε is −2.3 + 2.9i for the polarisation that absorbs most. The sphere's plasmon needs ε₁ near −3.5 and a small ε₂.", "From 4.78 eV to 5.38 eV, ε₁ is negative for one polarisation and positive for another, and that is the widest of several such stretches. But to count as hyperbolic it has to be larger in size than ε₂ in both, and no such range is 0.05 eV wide. Within that stretch it comes nearest at 4.99 eV, where ε is 0.40 + 2.9i along a, −0.34 + 2.3i along b and 0.32 + 2.7i along c."]}, "run_times": {"this_property": ["r²SCAN single point with independent-particle optics (8 atoms, 240 k-points, 120-point k-mesh for the optics, 156 bands, k·p interpolation between the k-points): 2.6 min on 4 vCPUs (AMD EPYC)."]}}